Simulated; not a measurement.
{"material": "amorphous Ge₂₉Si₂₁Te₂₇Se₂₃", "family": "selector and phase-change alloys", "design": {"base": "Ge", "second": "Si", "second_percent": 21, "third": "Se", "third_percent": 23, "fourth": "Te", "fourth_percent": 27}, "nominal_atomic_percent": {"Ge": 29.0, "Se": 23.0, "Si": 21.0, "Te": 27.0}, "method": "A learned potential (a NEP) cooled 6 melts of about 100 atoms (starting temperature 1200 K) at 0.7 K/ps, under 0.3 GPa, and another, PET-MAD, annealed them. r²SCAN+rVV10 then relaxed each glass's atoms and volume at 0 K. The melts were cooled under a load, which was chosen to bring six trial glasses near their measured densities. So fast a quench leaves more disorder than a real glass has, and the composition may really crystallise or unmix. VASP then calculated the cells in r²SCAN+rVV10 at one k-point, without spin. A cell counts as relaxed if no force is over 0.15 eV/Å. A learned potential proposes how the ions follow a strain or a field, and directions in which it slides are pinned. That can leave one cell's modulus a fifth too high. The moduli are Voigt's averages, an upper bound. Neighbours are counted within 0.4 Å of the sum of their covalent radii but not across four-membered rings, and their means are over the atoms. The mean bond length averages each kind of bond's median. The formation energy is from the elements' crystals and molecules, whose runs had their own cutoff and k-meshes, with no correction. The electrons' responses are plain r²SCAN's. The spectrum is of independent electrons on a finer mesh, with the empty bands raised by HSE06's shift. Tauc's line is fitted where α is 100,000 to 400,000 per cm. The index is at 1550 nm, from that spectrum alone. The index leaves out the defects' absorption, below the Tauc gap or under 0.25 eV in r²SCAN. A nearly gapless cell's index can be a fifth from the others'.", "check_against_measurements": {"summary": "Against measurements on chalcogenide films and glasses, this method's mean error, and its root-mean-square error in a change, were: density 3% low and 4% (32 cases, and 1 with no value); Young's modulus 14% low and 20% (32 cases); index 7% high and 11% (18 cases); dielectric constant κ 4% high and 24% (8 cases, and 2 with no value); Tauc gap 22% low and 29% (27 cases). Over amorphous materials of all sorts, they were 1% high and 2% for 50 bond lengths, and 1% high and 13% for 53 coordination numbers. Between like materials the Tauc gap did no better than predicting no change. There were too few cases to judge dielectric constant κ. No formation energy or thermal conductivity was compared.", "properties": {"density": {"bar": "met", "least_change_taken_as_resolved": "10%"}, "Young's modulus": {"bar": "missed, with an error in a change of 20%, against a bar of 13% and 44% for predicting no change", "least_change_taken_as_resolved": "22%"}, "refractive index": {"bar": "missed, with an error in a change of 11%, against a bar of 3.5% and 22% for predicting no change", "least_change_taken_as_resolved": "13%"}, "mean bond length": {"bar": "missed, with an error in a change of 2.7% among films, against a bar of 2% and 22% for predicting no change", "least_change_taken_as_resolved": "4%"}, "mean coordination number": {"bar": "missed, with an error in a change of 13% (15% among films), against a bar of 10% and 69% for predicting no change", "least_change_taken_as_resolved": "17%"}}, "failed": {"Tauc gap, between like materials": "an error in a change of 29%, against a bar of 9% and 24% for predicting no change"}}, "remarks": ["Tauc's line is fitted to the cells' mean r²SCAN spectrum of independent electrons, raised by that much, where α is 100,000 to 400,000 cm⁻¹."], "density_g_per_cm3": {"mean": 4.503, "standard_error": 0.021, "cells": 6}, "youngs_modulus_gpa": {"mean": 27.729, "standard_error": 0.814, "cells": 6}, "refractive_index": {"mean": 3.442, "standard_error": 0.058, "cells": 4}, "static_dielectric_constant": {"mean": 15.387, "standard_error": 0.972, "cells": 4}, "tauc_gap_ev": {"mean": 0.898, "standard_error": 0.057, "cells": 4}, "mean_coordination": {"mean": 2.99, "standard_error": 0.011, "cells": 6}, "mean_bond_length_angstrom": {"mean": 2.499, "standard_error": 0.003, "cells": 6}, "formation_energy_ev_per_atom": {"mean": -0.059, "standard_error": 0.005, "cells": 6}, "reuss_lower_bound_on_youngs_modulus_gpa": 21.441, "neighbours": {"Ge": {"Ge": {"number": 1.23, "median_distance_angstrom": 2.518}, "Se": {"number": 0.58, "median_distance_angstrom": 2.481}, "Si": {"number": 0.391, "median_distance_angstrom": 2.418}, "Te": {"number": 1.397, "median_distance_angstrom": 2.699}}, "Se": {"Ge": {"number": 0.732, "median_distance_angstrom": 2.481}, "Si": {"number": 1.384, "median_distance_angstrom": 2.292}}, "Si": {"Ge": {"number": 0.54, "median_distance_angstrom": 2.418}, "Se": {"number": 1.516, "median_distance_angstrom": 2.292}, "Si": {"number": 0.921, "median_distance_angstrom": 2.361}, "Te": {"number": 1.024, "median_distance_angstrom": 2.532}}, "Te": {"Ge": {"number": 1.5, "median_distance_angstrom": 2.699}, "Si": {"number": 0.796, "median_distance_angstrom": 2.532}}}, "spectrum": {"note": "Near and below the gap it includes the defect states that so fast a quench leaves.", "photon_energy_ev": [0.4, 0.9, 1.4, 1.9, 2.4, 2.9, 3.4, 3.9], "epsilon_2": [0.0, 0.797, 3.149, 5.503, 7.181, 9.098, 10.77, 11.589]}, "notes_on_the_results": {"remarks": ["HSE06's highest filled and lowest empty levels at Γ, which may be a defect's, lie 0.97, 1.30, 1.00, 0.73 eV apart in the cells. It puts the six levels on each side of the gap 0.36 eV further apart, on average, than r²SCAN does.", "The cells' own indices are 3.443, 3.294, 3.577, 3.447, and those cells' mean density is 4.514 g/cm³."]}, "run_times": ["melt and quench on a learned NEP in LAMMPS, and an anneal on PET-MAD-S 1.6, 6 runs (100 atoms): 1,231 to 1,301 s each on 4 vCPUs (AMD EPYC).", "r²SCAN+rVV10 relaxation in VASP, 6 runs (100 atoms): 384 to 1,378 s each on 16 vCPUs (AMD EPYC).", "r²SCAN response to a field in VASP, 4 runs (100 atoms): 1,040 to 3,970 s each on 16 vCPUs (AMD EPYC, Intel Xeon).", "r²SCAN+rVV10 force constants in VASP, 4 runs (100 atoms): 590 to 805 s each on 16 vCPUs (AMD EPYC).", "r²SCAN+rVV10 elastic constants in VASP, 6 runs (100 atoms): 520 to 1,258 s each on 16 vCPUs (AMD EPYC, Intel Xeon).", "HSE06 levels in VASP, 4 runs (100 atoms): 132 to 255 s each on 16 vCPUs (AMD EPYC, Intel Xeon).", "r²SCAN optical spectrum in VASP, 4 runs (100 atoms): 382 to 1,170 s each on 16 vCPUs (AMD EPYC, Intel Xeon)."]}